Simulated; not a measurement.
{"material": "Ti₃Au on c-BN(110)", "family": "contacts to nitride semiconductors", "design": {"semiconductor": "c-BN", "face": "(110)", "contact": "Ti3Au"}, "name": "Ti₃Au on c-BN(110)", "semiconductor": "c-BN", "semiconductor_face": "(110)", "contact": "Ti3Au", "contact_structure": "relaxed from COD 1510314", "contact_space_group": "Pm-3n", "spin": "none, so any magnetic order is left out", "terminating_element": null, "segregated_element": null, "method": "Periodic cells of alternating semiconductor and contact, each with two interfaces and its own orientation of the contact, which takes the strain. The learned potential PET-MAD chose each cell's endings and arrangement. Our DFT code then relaxed all but the semiconductor's middle in r²SCAN (PAW, 480 eV). A barrier joins r²SCAN's Fermi level to the bulk's HSE06 band edges through the electrostatic potential in that middle, with spin–orbit coupling in the valence edge. It and the interface energy are means of the cell's two interfaces. The interface energy is against the bulk semiconductor and the strained contact, whose strain energy is the learned potential's, at the chemical potentials given, which are in the middle of any range that is left free, and against the pure element for any added atoms. That with no reservoir has each cell at the potentials that favour it least, of those that the two crystals allow. A relaxation has settled once its forces are under 0.12 eV/Å and the next step promises under 0.03 eV, or once they are under 0.35 eV/Å and two steps have gained under 0.03 eV.", "check_against_measurements": {"summary": "This method failed its comparison with measurements on such contacts. Against published electron barriers of 13 contacts on GaN and AlN, it was 1.16 eV off (root mean square), though studies of n-type and p-type layers differ by more than that among themselves. Within one study, the difference between two contacts was 1.00 eV off, which is worse than the 0.42 eV of predicting none. AlGaN₂, BN, most compounds and interface energies are unchecked. That comparison came before the search was made to favour stoichiometric faces, and a rerun of most of its cases was still worse than predicting none. The calculated gaps of GaN and AlN are 3.15 and 5.61 eV, against a measured 3.43 (Liu et al., MRS Proceedings) and 6.02 (Physical Review B 82, 075208, 2010). So these values are this method's, and aren't known to be a real contact's.", "properties": {}}, "notes": ["with one cell, the barrier is that of the arrangement found, and another search could give a different one", "every interface is clean and at 0 K; the search lets the outer 3 to 4 Å of each crystal mix, which for a reactive metal can take up most or all of the contact, as that may be only 11 Å thick", "the search is short and can miss the lowest arrangement, and the barriers have no image lowering or band bending", "the k-mesh is shifted to leave out the zone's centre, so states at a band's very edge aren't sampled; a negative barrier means that the Fermi level lies in the band, and its size is rough", "VASP supplied the band edges' small steps from the k-mesh to the true extrema, and the spin–orbit shift", "in choosing the cells, any more or less N than a stoichiometric face has was priced at whichever end of the semiconductor's range of chemical potentials favours it least"], "electron_barrier_eV": 2.92, "hole_barrier_eV": 2.86, "hse06_band_gap_eV": 5.78, "interface_energy_J_per_m2": 2.8, "interface_energy_with_no_reservoir_J_per_m2": 3.02, "values_are": "means over the cells", "cells_without_a_result": 0, "barrier_standard_error_eV": 0.27, "barrier_standard_error_is": "from the 0.27 eV by which such a contact's cells usually scatter", "chemical_potentials_against_the_elements_eV": {"B": -1.32, "N": -1.32, "Ti": -0.27, "Au": -0.8}, "cells": [{"contact_face": "(110)", "contact_strains_percent": [0.5, 0.5], "area_angstrom2": 36.9, "formula": "Au6B59N59Ti22", "electron_barrier_eV": 2.92, "hole_barrier_eV": 2.86, "interface_energy_J_per_m2": 2.8, "rough_electron_barriers_at_the_semiconductors_upper_and_lower_faces_from_the_field_in_its_middle_eV": [2.99, 2.85], "k_mesh": [6, 4, 1], "largest_force_eV_per_angstrom": 0.284, "relaxation_settled": true, "thickest_mixed_layer_angstrom": 0.0, "contact_atoms": 28, "contact_atoms_over_3.6_angstrom_from_the_semiconductors": 16, "structure_from_the_learned_potential": {"lattice_angstrom": [[5.11, 0.0, 0.0], [0.0, 7.227, 0.0], [-0.187, 3.551, 31.909]], "species": ["Ti", "Ti", "Au", "Au", "Ti", "Ti", "Ti", "Ti", "N", "N", "B", "B", "N", "N", "B", "B", "N", "N", "B", "B", "N", "N", "B", "B", "N", "N", "B", "N", "N", "B", "B", "B", "B", "B", "N", "B", "N", "N", "B", "N", "N", "N", "B", "B", "B", "N", "B", "N", "N", "N", "N", "N", "B", "B", "B", "B", "N", "N", "N", "N", "B", "B", "B", "B", "N", "N", "N", "N", "B", "B", "B", "B", "N", "N", "N", "N", "B", "B", "B", "B", "N", "N", "N", "N", "B", "B", "B", "B", "N", "N", "N", "N", "B", "B", "B", "B", "B", "N", "B", "N", "B", "N", "B", "N", "N", "N", "B", "B", "B", "B", "N", "N", "N", "B", "B", "N", "B", "N", "B", "N", "N", "N", "B", "B", "B", "N", "Ti", "Ti", "Ti", "Ti", "Ti", "Ti", "Au", "Au", "Ti", "Ti", "Ti", "Ti", "Ti", "Ti", "Au", "Au", "Ti", "Ti", "Ti", "Ti"], "cartesian_positions_angstrom": [[3.84, 5.252, -13.846], [1.288, 0.06, -13.805], [1.282, 4.42, -12.962], [3.84, 0.919, -12.778], [1.286, 2.038, -11.73], [3.84, 3.526, -11.546], [5.108, 6.153, -11.396], [2.569, 6.143, -11.396], [5.1, 2.606, -9.679], [2.573, 2.602, -9.674], [3.839, 5.462, -9.509], [1.28, 1.832, -9.462], [5.108, 6.31, -9.454], [2.566, 6.306, -9.455], [1.281, 5.534, -9.44], [3.839, 1.903, -9.397], [1.279, 4.459, -8.348], [3.834, 4.458, -8.334], [0.007, 3.602, -8.323], [2.552, 3.604, -8.322], [3.834, 0.88, -8.303], [1.281, 0.886, -8.279], [2.555, -0.004, -8.263], [0.007, -0.002, -8.26], [2.555, 2.704, -7.041], [0.003, 2.698, -7.043], [3.833, 5.404, -7.008], [2.556, 6.309, -7.007], [5.111, 6.306, -7.007], [1.281, 5.406, -7.0], [1.281, 1.798, -6.993], [3.833, 1.809, -6.993], [0.001, 3.608, -5.742], [2.555, 3.614, -5.737], [3.835, 4.511, -5.751], [2.555, -0.007, -5.725], [1.274, 4.508, -5.752], [3.832, 0.901, -5.749], [0.002, -0.002, -5.731], [1.279, 0.899, -5.738], [0.003, 2.712, -4.474], [2.554, 2.712, -4.473], [1.28, 1.809, -4.462], [3.833, 1.811, -4.463], [3.834, 5.417, -4.457], [-0.002, 6.324, -4.469], [1.275, 5.417, -4.461], [2.554, 6.317, -4.463], [3.832, 4.517, -3.194], [3.832, 0.903, -3.194], [1.278, 4.517, -3.194], [1.278, 0.903, -3.194], [0.0, 0.0, -3.194], [0.0, 3.613, -3.194], [2.555, 0.0, -3.194], [2.555, 3.613, -3.194], [0.0, 6.323, -1.916], [0.0, 2.71, -1.916], [2.555, 6.323, -1.916], [2.555, 2.71, -1.916], [1.278, 1.807, -1.916], [1.278, 5.42, -1.916], [3.832, 1.807, -1.916], [3.832, 5.42, -1.916], [1.278, 0.903, -0.639], [1.278, 4.517, -0.639], [3.832, 0.903, -0.639], [3.832, 4.517, -0.639], [2.555, 3.613, -0.639], [2.555, 7.227, -0.639], [5.11, 3.613, -0.639], [5.11, 7.227, -0.639], [2.555, 2.71, 0.639], [2.555, 6.323, 0.639], [0.0, 2.71, 0.639], [0.0, 6.323, 0.639], [3.832, 5.42, 0.639], [3.832, 1.807, 0.639], [1.278, 5.42, 0.639], [1.278, 1.807, 0.639], [3.832, 4.517, 1.916], [3.832, 0.903, 1.916], [1.278, 4.517, 1.916], [1.278, 0.903, 1.916], [0.0, 0.0, 1.916], [0.0, 3.613, 1.916], [2.555, 0.0, 1.916], [2.555, 3.613, 1.916], [0.0, 6.323, 3.194], [0.0, 2.71, 3.194], [2.555, 6.323, 3.194], [2.555, 2.71, 3.194], [1.278, 1.807, 3.194], [1.278, 5.42, 3.194], [3.832, 1.807, 3.194], [3.832, 5.42, 3.194], [2.554, -0.003, 4.454], [1.275, 0.905, 4.458], [5.111, -0.004, 4.451], [1.278, 4.509, 4.472], [2.556, 3.613, 4.462], [3.833, 0.902, 4.47], [5.113, 3.608, 4.471], [3.834, 4.506, 4.482], [2.566, 6.294, 5.727], [5.103, 6.301, 5.731], [3.832, 5.418, 5.722], [1.274, 5.405, 5.732], [1.28, 1.815, 5.735], [3.84, 1.819, 5.737], [2.561, 2.718, 5.761], [5.106, 2.718, 5.768], [1.306, 0.88, 6.922], [2.543, 0.016, 6.947], [0.046, 0.017, 6.964], [3.853, 0.887, 6.998], [2.535, 3.604, 7.014], [1.266, 4.482, 7.065], [0.018, 3.569, 7.096], [3.808, 4.475, 7.134], [5.114, 6.367, 8.217], [2.491, 6.408, 8.22], [3.797, 5.621, 8.25], [1.258, 5.479, 8.264], [3.918, 1.718, 8.269], [5.087, 2.667, 8.411], [1.626, 1.49, 8.866], [3.456, 3.567, 9.271], [5.033, 6.129, 10.189], [2.472, 6.09, 10.207], [1.014, 3.56, 10.583], [3.643, 1.616, 10.988], [1.12, 0.81, 11.77], [3.634, 4.327, 11.91], [3.664, 7.106, 12.79], [1.08, 5.254, 12.772], [2.376, 2.577, 13.649], [4.943, 2.568, 13.644], [3.652, 5.298, 14.569], [1.096, 7.119, 14.52], [3.654, 0.772, 15.448], [1.097, 4.399, 15.441], [3.652, 3.526, 16.405], [1.101, 1.667, 16.337], [2.382, 6.178, 17.306], [4.925, 6.178, 17.308]]}, "structure_relaxed_in_r2scan": {"lattice_angstrom": [[5.11, 0.0, 0.0], [0.0, 7.227, 0.0], [-0.169, 3.234, 31.729]], "species": ["Ti", "Ti", "Au", "Au", "Ti", "Ti", "Ti", "Ti", "N", "N", "B", "B", "N", "N", "B", "B", "N", "N", "B", "B", "N", "N", "B", "B", "N", "N", "B", "N", "N", "B", "B", "B", "B", "B", "N", "B", "N", "N", "B", "N", "N", "N", "B", "B", "B", "N", "B", "N", "N", "N", "N", "N", "B", "B", "B", "B", "N", "N", "N", "N", "B", "B", "B", "B", "N", "N", "N", "N", "B", "B", "B", "B", "N", "N", "N", "N", "B", "B", "B", "B", "N", "N", "N", "N", "B", "B", "B", "B", "N", "N", "N", "N", "B", "B", "B", "B", "B", "N", "B", "N", "B", "N", "B", "N", "N", "N", "B", "B", "B", "B", "N", "N", "N", "B", "B", "N", "B", "N", "B", "N", "N", "N", "B", "B", "B", "N", "Ti", "Ti", "Ti", "Ti", "Ti", "Ti", "Au", "Au", "Ti", "Ti", "Ti", "Ti", "Ti", "Ti", "Au", "Au", "Ti", "Ti", "Ti", "Ti"], "cartesian_positions_angstrom": [[3.832, 5.586, -13.729], [1.274, 0.381, -13.743], [1.274, 4.72, -12.717], [3.83, 1.284, -12.732], [1.278, 2.223, -11.725], [3.831, 3.78, -11.533], [5.102, 6.609, -11.376], [2.558, 6.609, -11.376], [5.094, 2.657, -9.644], [2.56, 2.655, -9.642], [3.828, 5.455, -9.561], [1.271, 1.774, -9.546], [5.102, 6.314, -9.445], [2.554, 6.313, -9.446], [1.273, 5.564, -9.384], [3.828, 1.92, -9.452], [1.272, 4.481, -8.336], [3.829, 4.477, -8.328], [-0.005, 3.599, -8.361], [2.551, 3.602, -8.364], [3.832, 0.905, -8.306], [1.278, 0.894, -8.278], [2.553, 0.016, -8.267], [0.002, 0.017, -8.267], [2.552, 2.71, -7.037], [-0.002, 2.708, -7.031], [3.827, 5.407, -7.028], [2.551, 6.317, -6.997], [5.11, 6.31, -7.001], [1.279, 5.415, -6.999], [1.276, 1.812, -7.022], [3.829, 1.819, -7.006], [-0.004, 3.608, -5.752], [2.557, 3.608, -5.758], [3.831, 4.507, -5.752], [2.553, -0.002, -5.738], [1.277, 4.505, -5.744], [3.831, 0.9, -5.739], [-0.004, -0.006, -5.74], [1.273, 0.903, -5.739], [0.001, 2.706, -4.469], [2.553, 2.712, -4.472], [1.279, 1.807, -4.467], [3.83, 1.81, -4.471], [3.829, 5.414, -4.475], [-0.003, 6.32, -4.465], [1.276, 5.419, -4.467], [2.554, 6.322, -4.466], [3.832, 4.517, -3.194], [3.832, 0.903, -3.194], [1.278, 4.517, -3.194], [1.278, 0.903, -3.194], [0.0, 0.0, -3.194], [0.0, 3.613, -3.194], [2.555, 0.0, -3.194], [2.555, 3.613, -3.194], [0.0, 6.323, -1.916], [0.0, 2.71, -1.916], [2.555, 6.323, -1.916], [2.555, 2.71, -1.916], [1.278, 1.807, -1.916], [1.278, 5.42, -1.916], [3.832, 1.807, -1.916], [3.832, 5.42, -1.916], [1.278, 0.903, -0.639], [1.278, 4.517, -0.639], [3.832, 0.903, -0.639], [3.832, 4.517, -0.639], [2.555, 3.613, -0.639], [2.555, 7.227, -0.639], [5.11, 3.613, -0.639], [5.11, 7.227, -0.639], [2.555, 2.71, 0.639], [2.555, 6.323, 0.639], [0.0, 2.71, 0.639], [0.0, 6.323, 0.639], [3.832, 5.42, 0.639], [3.832, 1.807, 0.639], [1.278, 5.42, 0.639], [1.278, 1.807, 0.639], [3.832, 4.517, 1.916], [3.832, 0.903, 1.916], [1.278, 4.517, 1.916], [1.278, 0.903, 1.916], [0.0, 0.0, 1.916], [0.0, 3.613, 1.916], [2.555, 0.0, 1.916], [2.555, 3.613, 1.916], [0.0, 6.323, 3.194], [0.0, 2.71, 3.194], [2.555, 6.323, 3.194], [2.555, 2.71, 3.194], [1.278, 1.807, 3.194], [1.278, 5.42, 3.194], [3.832, 1.807, 3.194], [3.832, 5.42, 3.194], [2.553, 0.002, 4.462], [1.277, 0.911, 4.456], [5.111, 0.004, 4.462], [1.276, 4.51, 4.472], [2.556, 3.613, 4.473], [3.833, 0.907, 4.469], [5.111, 3.61, 4.485], [3.835, 4.509, 4.48], [2.56, 6.306, 5.726], [5.105, 6.307, 5.729], [3.828, 5.425, 5.741], [1.271, 5.41, 5.742], [1.28, 1.82, 5.75], [3.842, 1.82, 5.751], [2.564, 2.717, 5.758], [5.108, 2.719, 5.773], [1.295, 0.9, 6.927], [2.538, 0.037, 6.958], [0.038, 0.036, 6.983], [3.847, 0.909, 7.011], [2.541, 3.61, 7.011], [1.269, 4.483, 7.061], [0.017, 3.582, 7.113], [3.813, 4.5, 7.111], [5.126, 6.377, 8.217], [2.5, 6.424, 8.212], [3.803, 5.638, 8.262], [1.276, 5.477, 8.266], [3.904, 1.737, 8.298], [5.053, 2.699, 8.44], [1.614, 1.474, 8.874], [3.428, 3.657, 9.265], [5.027, 6.186, 10.194], [2.483, 6.149, 10.219], [0.986, 3.539, 10.569], [3.647, 1.667, 10.975], [1.103, 0.828, 11.758], [3.634, 4.352, 11.904], [3.63, 7.127, 12.8], [1.07, 5.25, 12.722], [2.379, 2.588, 13.624], [4.947, 2.576, 13.591], [3.651, 5.309, 14.522], [1.09, 7.139, 14.469], [3.657, 0.793, 15.407], [1.103, 4.425, 15.388], [3.665, 3.531, 16.338], [1.102, 1.694, 16.323], [2.38, 6.22, 17.22], [4.938, 6.218, 17.222]]}}], "notes_on_the_results": {"notes": ["the search could add or remove atoms at the chemical potentials given, as if from a reservoir, and the interface energy includes what that gained; had the two crystals been their only source, with pure elements left over, the same cells would give 3.02 J/m², or less if those elements reacted in turn"]}, "run_times": ["structure search with the learned potential PET-MAD (146 atoms): 1,084 s on 16 vCPUs (AMD EPYC).", "r²SCAN relaxation in our DFT code (146 atoms): 648 s on 16 vCPUs (Intel Xeon).", "r²SCAN single point in our DFT code (146 atoms): 353 s on 16 vCPUs (AMD EPYC)."]}